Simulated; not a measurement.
{"series": "Guests put into the same voids of amorphous Ta₅₀C₂₅N₂₅, in which only the guest changes", "guest": "Ta", "host": "amorphous Ta₅₀C₂₅N₂₅", "what": "One extra Ta atom, put in turn into each cell's roomiest void and the roomiest that lies 4.5 Å or more from that, and the lowest way that was found out of the place in which it comes to rest. That can be the site of a host atom, which it has pushed away. These are single hops, often uphill or with neighbours moving too, and not a path across the film.", "method": "Plane-wave PAW DFT in our DFT code, in neutral cells at the host's own lattice, with a Gaussian smearing of 0.1 eV and no vibrational terms. r²SCAN relaxed the atoms to about 0.025 eV/Å, and ran climbing-image elastic bands to 0.06, at the one k-point (¼, ¼, ¼) and without the program's default test that a top has only one unstable direction. Its energies are single points with a search for lower electronic states, on a shifted 2×2×2 mesh, with a smooth cutoff centred on 510 eV, and are extrapolated to no smearing. PBEsol and RPBE have the same structures, scaled to the host's volume in that functional, with no relaxation or search of their own, so a very low barrier can come out negative. They start from r²SCAN's state, or for a foreign guest from V to Ni afresh, with a moment on it.", "search": "The learned potential PET-MAD-S 1.6 let the guest fall, up to six times, to any lower state that it found within 2 Å or behind a barrier under 0.3 eV. It then pulled it in up to 16 directions until it rested in a well 2 Å or more away, and relaxed up to six of those paths. r²SCAN ran up to four of the lowest. From r²SCAN's start, another learned potential then made bands to up to 32 points around the guest, and r²SCAN ran up to three of the lowest. Where r²SCAN met a lower start, both searches proposed again from there, for up to six rounds in all. r²SCAN's lowest band from the last start that moves the guest 1.8 Å or more is given, with any that ends in a well preferred.", "definitions": "The solution energy is the cell's with the guest, less the host's and that of an atom of the guest's element. Where the host relaxed to a lower state once the guest was taken out, that state is the reference (host_settled_by_eV). The barrier is the path's top over its start, and the top over the element is the sum of those two. Any settling of the glass along the path counts in its top and end. An element's reference is its crystal, relaxed in each functional: body-centred cubic Ta. A rate is (kT/h) exp(−barrier/kT), with that prefactor assumed, for a guest that is already at the start. It ignores the hop back, and so is no rate of diffusion. Neighbours lie within 0.45 Å of the sum of the two covalent radii. Charges and volumes are Bader's, and are null where the program warned of unstable basins at or beside the guest, and for Be, whose charges proved erratic. Moments are Hirshfeld's, and in a host that is otherwise no magnet a small one on the cell alone may be an artefact. atoms_near lists those within 3.6 Å of the guest, by their x, y and z from it in Å. band is at the one k-point, and gives each image's distance of the guest from its start in Å, and its energy in eV. Of the other bands, an unfinished one was usually stopped as too high, so its top is no saddle, and one to no well ends under 0.05 eV below its top. band's_warnings are the program's own codes. estimated_change_at_a_relaxed_volume_eV comes from the pressures and the bulk modulus, and isn't included in any value.", "lab_check": "This missed its check. It rests on three loose measurements of Cu's activation energy, with a mark of 25% on average. The last probably includes the energy of solution, and our mean top over the element is 58% under it. We found no value that we could use for amorphous Ta–N, Ta–Si–N, Ti–Si–N, W–N or a carbide. In 32 scored cases in metallic glasses the same barrier was on average 53% off, and too low in all. So these single hops' barriers and rates shouldn't be taken for those of long-range diffusion. No solution energy was checked.", "known_errors": "Sites differ, so in nitrides and carbides a case's mean solution energy has a standard error of about 0.24 eV (34% of its typical size), and its mean barrier one of 0.23 eV (18%). In other hosts those are 0.16 eV (26%) and 0.18 eV (16%). A missed path leaves a barrier too high, and a missed site leaves a solution energy too high and usually its barrier too low. A settling of the glass that no run exposed counts as binding, and leaves a solution energy too low. The later rounds of the search lowered the first round's top by over 0.1 eV in 161 of 791 voids. In 5% of hops the motion across the top is chiefly the host's, so the barrier of the guest's own step may differ. In 15 cases, a search twice as hard from another seed moved 90 solution energies by a mean of 0.24 eV (31% of their mean size): 22 down and 14 up by over 0.1 eV, and at worst by 2.0. It moved 88 barriers by a mean of 0.29 eV (22% of their mean size): 22 down and 24 up by over 0.1 eV, and at worst by 2.5. It moved those 15 cases' mean barriers by a mean of 0.16 eV (12% of their mean size). Going from the one k-point to the mesh moved 1309 barriers of voids and vacancies by a mean of 0.05 eV (5% of their mean size), and a 3×3×3 mesh then moved 16 voids' barriers by a mean of 0.02 eV (1% of their mean size). VASP's r²SCAN, on the same structures, differed from 23 barriers by a mean of 0.005 eV (0.5% of their mean size). The test of a top's order left 13 voids' barriers unchanged, 12 of them in metallic glasses. Three more, in trial cells of nitrides, gave no comparison, as the repeat found a lower start. No larger cell was tried.", "the_host": {"cells": "3 periodic cells with no surface, chosen from four or five for a low energy and no strong Bragg peak, though so small a cell can be partly ordered or demixed. Learned potentials quenched them from the melt (NEP89, under 1 GPa, at about 800 K/ps; PET-MAD-S 1.6 at about 400 K/ps), with springs to keep hot anions from pairing. The learned PET-MAD-S 1.6 annealed each briefly and kept whichever of 370 or more local disturbances, swaps of unlike atoms among them, lowered it, and r²SCAN relaxed it to about zero stress. Such a glass can still settle further, and a deposited film can be more porous, less pure or crystalline.", "atoms_in_a_cell": {"C": 28, "N": 28, "Ta": 56}, "in_r²SCAN_without_spin": {"density_g_cm3": 13.26, "one_cell's_rough_bulk_modulus_GPa": 240, "states_at_the_Fermi_level_per_eV_and_atom": 0.29, "mean_Bader_charges_e": {"C": -1.75, "N": -1.7, "Ta": 1.73}}}, "over_the_voids": {"solution_energy_eV": {"count": 6, "mean": {"r²SCAN": -0.23, "PBEsol": -0.66, "RPBE": -0.19}, "r²SCAN's_range": [-1.52, 1.25], "r²SCAN's_standard_error": 0.4, "methods'_agreement_beyond_0.05_eV": {"on_each_member's_sign": {"agree": 4, "disagree": 2}, "on_each_pair's_order": {"agree": 14, "disagree": 0, "too_close_to_tell": 1}}}, "barrier_eV": {"count": 6, "mean": {"r²SCAN": 2.64, "PBEsol": 2.55, "RPBE": 2.5}, "r²SCAN's_range": [1.57, 3.72], "r²SCAN's_standard_error": 0.35, "methods'_agreement_beyond_0.05_eV": {"on_each_member's_sign": {"agree": 6, "disagree": 0}, "on_each_pair's_order": {"agree": 15, "disagree": 0}}}, "top_over_the_element_eV": {"count": 6, "mean": {"r²SCAN": 2.42, "PBEsol": 1.9, "RPBE": 2.3}, "r²SCAN's_range": [1.45, 3.95], "r²SCAN's_standard_error": 0.39, "methods'_agreement_beyond_0.05_eV": {"on_each_member's_sign": {"agree": 6, "disagree": 0}, "on_each_pair's_order": {"agree": 11, "disagree": 2, "too_close_to_tell": 2}}}}, "voids": [{"cell": 1, "solution_energy_eV": {"r²SCAN": 0.27, "PBEsol": -0.37, "RPBE": 0.26}, "barrier_eV": {"r²SCAN": 1.57, "PBEsol": 1.26, "RPBE": 1.39}, "top_over_the_element_eV": {"r²SCAN": 1.84, "PBEsol": 0.89, "RPBE": 1.65}, "end_over_start_eV": {"r²SCAN": 1.05, "PBEsol": 1.18, "RPBE": 1.05}, "log10_of_the_hop's_rate_per_s": {"100 °C": {"r²SCAN": -8.3, "PBEsol": -4.1, "RPBE": -5.9, "spread": 4.2}, "400 °C": {"r²SCAN": 1.4, "PBEsol": 3.7, "RPBE": 2.7, "spread": 2.3}}, "in_r²SCAN": {"start's_distance_from_the_void_Å": 0.1, "at_the_start": {"neighbours": {"C": {"count": 2, "shortest_Å": 2.2, "mean_Å": 2.25}, "N": {"count": 3, "shortest_Å": 2.24, "mean_Å": 2.26}, "Ta": {"count": 9, "shortest_Å": 2.67, "mean_Å": 3.0}}, "charge_e": 1.22, "volume_Å³": 13.6, "moment_μB": 0.0, "atoms_near": "C 1.09 -1.20 1.49; N -0.89 0.42 -2.01; N -1.17 -1.81 -0.67; N -1.82 0.82 1.09; C 1.79 0.44 -1.37; Ta 0.47 -1.27 -2.31; Ta -2.14 1.53 -0.94; Ta -0.86 -0.31 2.73; Ta 2.67 -1.12 -0.03; Ta 1.05 2.46 -1.19; Ta -0.62 2.54 1.49; Ta -2.81 -1.06 0.69; Ta -0.22 -2.88 1.12"}, "host_atoms_displaced_over_1_Å_at_the_start": {}, "rise_in_the_cell's_pressure_on_insertion_GPa": 1.1, "estimated_change_at_a_relaxed_volume_eV": {"solution_energy": -0.03, "barrier": 0.03}, "at_the_top": {"neighbours": {"C": {"count": 3, "shortest_Å": 2.08, "mean_Å": 2.24}, "N": {"count": 1, "shortest_Å": 2.33, "mean_Å": 2.33}, "Ta": {"count": 10, "shortest_Å": 2.64, "mean_Å": 3.02}}, "charge_e": 1.09, "volume_Å³": 13.8, "moment_μB": 0.0, "atoms_near": "C 0.33 -1.69 1.17; C 0.88 -0.02 -2.02; N -2.28 0.09 0.45; C 2.20 0.31 1.01; Ta 1.91 -1.73 -0.55; Ta 0.12 2.11 -1.69; Ta -1.56 2.11 1.04; Ta -1.73 -0.79 2.29; Ta 1.08 -0.35 2.80; Ta -0.52 -1.70 -2.47; Ta 1.41 2.38 1.46; N -0.42 1.24 2.84; Ta 2.73 0.96 -1.47; Ta -2.83 0.81 -1.40; C -0.04 3.29 0.15; N -1.83 -0.13 -2.84; Ta -0.97 -3.24 0.52; N -2.12 -2.44 -1.17; C 3.30 1.18 0.71"}, "moving_most_across_the_top": "N, 2.3 Å from the guest", "at_the_end": {"neighbours": {"C": {"count": 5, "shortest_Å": 2.08, "mean_Å": 2.38}, "Ta": {"count": 9, "shortest_Å": 2.62, "mean_Å": 3.07}}, "charge_e": 1.14, "volume_Å³": 14.1, "moment_μB": 0.0}, "jump_Å": 2.02, "neighbours_left_behind": 6, "other_atoms_that_moved_over_1_Å": [], "band": [[0.0, 0.0], [0.4, 0.63], [0.9, 1.37], [1.1, 1.48], [1.1, 1.61], [1.2, 1.71], [1.3, 1.69], [1.6, 1.51], [1.8, 1.34], [2.0, 1.15]], "other_bands'_tops_eV": ["1.99", "3.75 (unfinished)", "4.22 (unfinished)"], "moved_with_spin": false, "rise_in_the_cell's_pressure_from_start_to_top_GPa": -1.03}}, {"cell": 1, "doubts": ["Some of these results are doubtful; see the notes after them."], "solution_energy_eV": {"r²SCAN": -1.0, "PBEsol": -1.58, "RPBE": -0.89}, "barrier_eV": {"r²SCAN": 3.72, "PBEsol": 3.84, "RPBE": 3.59}, "top_over_the_element_eV": {"r²SCAN": 2.72, "PBEsol": 2.26, "RPBE": 2.7}, "end_over_start_eV": {"r²SCAN": 3.57, "PBEsol": 3.78, "RPBE": 3.34}, "log10_of_the_hop's_rate_per_s": {"100 °C": {"r²SCAN": -37.4, "PBEsol": -39.0, "RPBE": -35.6, "spread": 3.4}, "400 °C": {"r²SCAN": -14.7, "PBEsol": -15.6, "RPBE": -13.7, "spread": 1.9}}, "host_settled_by_eV": {"r²SCAN": 1.5}, "in_r²SCAN": {"start's_distance_from_the_void_Å": 0.7, "at_the_start": {"neighbours": {"C": {"count": 2, "shortest_Å": 2.15, "mean_Å": 2.16}, "N": {"count": 4, "shortest_Å": 2.15, "mean_Å": 2.24}, "Ta": {"count": 12, "shortest_Å": 2.74, "mean_Å": 3.17}}, "charge_e": 1.9, "volume_Å³": 10.8, "moment_μB": 0.0, "atoms_near": "N -1.69 0.60 1.18; C 1.58 -0.71 -1.27; C 0.89 -0.86 1.79; N 1.07 1.86 0.60; N -1.17 0.85 -1.70; N -1.39 -1.86 -0.34; Ta 0.07 2.50 -1.11; Ta -0.14 -2.62 1.14; Ta 2.54 -1.42 0.47; Ta 0.63 0.25 -2.92; Ta -0.76 -0.10 2.94; Ta -2.15 -0.90 -1.96; Ta 2.76 1.19 -0.80; Ta 2.02 0.92 2.23; Ta -0.74 2.71 1.76; Ta -2.96 1.57 -0.51; Ta -3.25 -0.89 1.25"}, "host_atoms_displaced_over_1_Å_at_the_start": {"C": 3, "N": 5, "Ta": 3}, "rise_in_the_cell's_pressure_on_insertion_GPa": 0.99, "estimated_change_at_a_relaxed_volume_eV": {"solution_energy": 0.07, "barrier": 0.04}, "at_the_top": {"neighbours": {"C": {"count": 3, "shortest_Å": 1.99, "mean_Å": 2.23}, "N": {"count": 2, "shortest_Å": 2.25, "mean_Å": 2.26}, "Ta": {"count": 9, "shortest_Å": 2.56, "mean_Å": 3.06}}, "charge_e": 1.47, "volume_Å³": 12.1, "moment_μB": 0.0, "atoms_near": "C 1.64 1.12 -0.07; N -1.97 -0.54 0.95; C 0.75 -1.87 1.01; N -1.04 2.00 -0.25; C -0.90 -0.10 -2.27; Ta -1.38 -1.97 -0.85; Ta 0.51 1.85 -1.90; Ta -2.46 0.69 -1.02; Ta 2.24 0.02 1.67; Ta -0.60 -1.02 2.54; C 0.59 0.70 2.86; Ta 1.84 -2.43 -0.89; Ta 3.12 0.14 -1.38; Ta 0.87 -0.65 -3.41"}, "moving_most_across_the_top": "the guest", "at_the_end": {"neighbours": {"C": {"count": 3, "shortest_Å": 1.99, "mean_Å": 2.13}, "Ta": {"count": 8, "shortest_Å": 2.52, "mean_Å": 2.87}}, "charge_e": 0.86, "volume_Å³": 14.6, "moment_μB": 0.0}, "jump_Å": 2.89, "neighbours_left_behind": 12, "other_atoms_that_moved_over_1_Å": [], "band": [[0.0, 0.0], [0.4, 0.84], [1.1, 2.91], [1.9, 3.73], [2.2, 3.61], [2.6, 3.62], [2.9, 3.44]], "other_bands'_tops_eV": ["3.73", "4.39 (unfinished)", "4.49 (unfinished)"], "moved_with_spin": false, "rise_in_the_cell's_pressure_from_start_to_top_GPa": 1.13}, "notes_on_the_results": {"doubts": ["The guest was still finding lower places when its search ended, so fewer ways out of the last were tried.", "The host settled by 1.5 eV around this guest, so its cell is no longer quite the one that other guests met."]}}, {"cell": 2, "solution_energy_eV": {"r²SCAN": -0.34, "PBEsol": -0.67, "RPBE": -0.5}, "barrier_eV": {"r²SCAN": 3.25, "PBEsol": 3.27, "RPBE": 3.23}, "top_over_the_element_eV": {"r²SCAN": 2.91, "PBEsol": 2.6, "RPBE": 2.73}, "end_over_start_eV": {"r²SCAN": 2.22, "PBEsol": 2.44, "RPBE": 2.28}, "log10_of_the_hop's_rate_per_s": {"100 °C": {"r²SCAN": -30.9, "PBEsol": -31.3, "RPBE": -30.8, "spread": 0.5}, "400 °C": {"r²SCAN": -11.1, "PBEsol": -11.4, "RPBE": -11.1, "spread": 0.3}}, "in_r²SCAN": {"start's_distance_from_the_void_Å": 0.6, "at_the_start": {"neighbours": {"C": {"count": 3, "shortest_Å": 2.25, "mean_Å": 2.28}, "N": {"count": 2, "shortest_Å": 2.01, "mean_Å": 2.13}, "Ta": {"count": 11, "shortest_Å": 2.79, "mean_Å": 3.11}}, "charge_e": 1.52, "volume_Å³": 12.8, "moment_μB": 0.0, "atoms_near": "N -0.54 0.39 1.89; C 1.53 0.19 -1.64; N -1.29 -1.52 -1.05; C -1.37 1.53 -0.93; C 2.01 -0.90 0.71; Ta 2.52 1.20 0.18; Ta 0.34 -1.51 -2.33; Ta -2.32 1.41 1.06; Ta 1.22 -0.64 2.66; Ta 0.09 1.51 -2.63; Ta -2.62 0.04 -1.67; Ta -0.14 3.12 -0.21; Ta -2.30 -2.06 0.65; Ta 1.33 -2.94 0.70; N -0.96 -0.11 -3.28; Ta 0.64 2.10 2.69; Ta 3.02 -1.42 -1.18; N 1.61 3.04 0.97"}, "host_atoms_displaced_over_1_Å_at_the_start": {"Ta": 1}, "rise_in_the_cell's_pressure_on_insertion_GPa": 3.2, "estimated_change_at_a_relaxed_volume_eV": {"solution_energy": -0.06, "barrier": 0.02}, "at_the_top": {"neighbours": {"C": {"count": 2, "shortest_Å": 2.09, "mean_Å": 2.1}, "N": {"count": 2, "shortest_Å": 2.15, "mean_Å": 2.32}, "Ta": {"count": 11, "shortest_Å": 2.82, "mean_Å": 3.24}}, "charge_e": 1.54, "volume_Å³": 14.0, "moment_μB": 0.0, "atoms_near": "C 0.81 1.80 -0.67; C 1.70 -0.67 1.05; N -1.87 -0.95 -0.44; N -1.10 0.77 2.11; Ta -1.08 -1.40 -2.19; Ta -2.19 -0.96 1.53; Ta 2.27 1.50 0.81; Ta 0.53 -0.23 2.95; N -0.06 -2.92 -0.70; Ta 0.62 -2.57 1.43; C -2.02 2.21 -0.47; Ta -0.58 2.12 -2.20; N -1.61 0.51 -2.75; Ta -3.14 0.68 -1.18; Ta 3.31 -1.17 -0.40"}, "moving_most_across_the_top": "the guest", "at_the_end": {"neighbours": {"C": {"count": 3, "shortest_Å": 2.09, "mean_Å": 2.37}, "N": {"count": 2, "shortest_Å": 2.14, "mean_Å": 2.15}, "Ta": {"count": 8, "shortest_Å": 2.58, "mean_Å": 2.99}}, "charge_e": 1.36, "volume_Å³": 12.8, "moment_μB": 0.0}, "jump_Å": 2.99, "neighbours_left_behind": 10, "other_atoms_that_moved_over_1_Å": ["Ta 1.5", "Ta 1.3", "C 1.2", "C 1.1"], "band": [[0.0, 0.0], [0.2, 1.01], [0.3, 1.55], [0.4, 2.28], [1.0, 3.27], [2.0, 2.14], [2.6, 1.61], [2.8, 1.64], [2.7, 1.85], [2.8, 1.63], [3.0, 2.16]], "band's_warnings": ["neb_end_point"], "other_bands'_tops_eV": ["4.25", "3.78 (unfinished)", "3.98 (unfinished)", "4.04 (unfinished)", "6.29 (unfinished)"], "moved_with_spin": false, "rise_in_the_cell's_pressure_from_start_to_top_GPa": -0.27}}, {"cell": 2, "solution_energy_eV": {"r²SCAN": 1.25, "PBEsol": 1.12, "RPBE": 1.3}, "barrier_eV": {"r²SCAN": 2.7, "PBEsol": 2.61, "RPBE": 2.34}, "top_over_the_element_eV": {"r²SCAN": 3.95, "PBEsol": 3.74, "RPBE": 3.64}, "end_over_start_eV": {"r²SCAN": 0.25, "PBEsol": 0.26, "RPBE": 0.2}, "log10_of_the_hop's_rate_per_s": {"100 °C": {"r²SCAN": -23.6, "PBEsol": -22.4, "RPBE": -18.7, "spread": 4.9}, "400 °C": {"r²SCAN": -7.1, "PBEsol": -6.4, "RPBE": -4.4, "spread": 2.7}}, "in_r²SCAN": {"start's_distance_from_the_void_Å": 0.3, "at_the_start": {"neighbours": {"C": {"count": 2, "shortest_Å": 2.42, "mean_Å": 2.56}, "N": {"count": 3, "shortest_Å": 2.12, "mean_Å": 2.25}, "Ta": {"count": 10, "shortest_Å": 2.59, "mean_Å": 3.04}}, "charge_e": 1.0, "volume_Å³": 14.2, "moment_μB": 0.0, "atoms_near": "N -0.17 0.47 2.06; N 2.09 0.03 0.77; N -0.43 -2.05 1.18; C -1.46 -0.42 -1.88; Ta -2.23 -1.31 0.06; C -0.03 2.70 -0.09; Ta 2.20 -1.03 -1.23; Ta -1.47 1.71 -1.57; Ta 1.34 1.97 1.56; Ta 1.42 -1.42 2.06; Ta 1.49 2.14 -1.69; C -1.45 2.86 0.42; Ta 0.33 -0.40 -3.20; Ta 0.28 -3.25 -0.48; N 0.88 -2.34 -2.31; Ta -2.13 1.61 2.19; N -2.96 -0.29 1.85; Ta -1.49 -1.41 2.90; N 2.33 -2.69 0.37"}, "host_atoms_displaced_over_1_Å_at_the_start": {}, "rise_in_the_cell's_pressure_on_insertion_GPa": 2.41, "estimated_change_at_a_relaxed_volume_eV": {"solution_energy": -0.01, "barrier": -0.13}, "at_the_top": {"neighbours": {"C": {"count": 3, "shortest_Å": 2.22, "mean_Å": 2.49}, "N": {"count": 2, "shortest_Å": 1.98, "mean_Å": 2.11}, "Ta": {"count": 11, "shortest_Å": 2.59, "mean_Å": 3.22}}, "charge_e": 1.23, "volume_Å³": 14.3, "moment_μB": 0.0, "atoms_near": "N 0.92 -0.42 1.70; C -0.67 2.11 -0.14; N -1.85 -0.81 1.00; C 0.73 2.17 -0.59; Ta -1.35 -2.11 -0.66; Ta -0.80 1.16 -2.23; Ta 2.12 1.28 1.13; C -0.90 -0.92 -2.58; N 0.19 -2.99 0.82; Ta -0.74 -1.96 2.35; Ta -2.03 0.79 2.33; Ta 2.18 1.38 -2.06; Ta 2.13 -2.17 1.51; Ta -3.38 0.02 -0.25; N 3.27 -0.85 0.48; Ta 2.81 -1.51 -1.54"}, "moving_most_across_the_top": "the guest", "at_the_end": {"neighbours": {"C": {"count": 3, "shortest_Å": 2.1, "mean_Å": 2.35}, "N": {"count": 2, "shortest_Å": 2.07, "mean_Å": 2.15}, "Ta": {"count": 10, "shortest_Å": 2.56, "mean_Å": 3.1}}, "charge_e": 1.22, "volume_Å³": 13.8, "moment_μB": 0.0}, "jump_Å": 2.33, "neighbours_left_behind": 8, "other_atoms_that_moved_over_1_Å": ["Ta 1.4"], "band": [[0.0, 0.0], [0.0, 0.27], [0.0, 0.21], [0.3, 1.63], [1.0, 2.65], [1.7, 1.61], [2.2, 0.65], [2.3, 0.25]], "other_bands'_tops_eV": ["2.65", "3.57 (unfinished)", "3.93 (unfinished)", "4.15 (unfinished)"], "moved_with_spin": false, "rise_in_the_cell's_pressure_from_start_to_top_GPa": 1.68}}, {"cell": 3, "doubts": ["Some of these results are doubtful; see the notes after them."], "solution_energy_eV": {"r²SCAN": -1.52, "PBEsol": -1.73, "RPBE": -1.4}, "barrier_eV": {"r²SCAN": 2.97, "PBEsol": 2.74, "RPBE": 2.86}, "top_over_the_element_eV": {"r²SCAN": 1.45, "PBEsol": 1.02, "RPBE": 1.46}, "end_over_start_eV": {"r²SCAN": 2.91, "PBEsol": 2.62, "RPBE": 2.83}, "log10_of_the_hop's_rate_per_s": {"100 °C": {"r²SCAN": -27.2, "PBEsol": -24.2, "RPBE": -25.7, "spread": 3.0}, "400 °C": {"r²SCAN": -9.1, "PBEsol": -7.4, "RPBE": -8.3, "spread": 1.7}}, "host_settled_by_eV": {"r²SCAN": 0.38}, "in_r²SCAN": {"start's_distance_from_the_void_Å": 0.4, "at_the_start": {"neighbours": {"C": {"count": 3, "shortest_Å": 2.16, "mean_Å": 2.23}, "N": {"count": 1, "shortest_Å": 2.21, "mean_Å": 2.21}, "Ta": {"count": 10, "shortest_Å": 2.8, "mean_Å": 3.0}}, "charge_e": 1.12, "volume_Å³": 13.6, "moment_μB": 0.0, "atoms_near": "C -0.16 -1.89 1.03; N 2.17 -0.39 -0.15; C -1.44 1.60 -0.63; C -0.07 -0.79 -2.16; Ta 2.11 1.37 -1.23; Ta -2.14 1.19 1.39; Ta -2.27 -0.19 -1.67; Ta 0.00 -2.64 -1.06; Ta -0.21 -0.69 2.88; Ta 1.01 1.83 2.12; Ta 2.00 -2.06 1.13; Ta -0.45 1.85 -2.50; Ta -2.37 -1.97 0.83; Ta -0.36 3.38 0.01; C -0.77 -0.15 -3.35"}, "host_atoms_displaced_over_1_Å_at_the_start": {"N": 1}, "rise_in_the_cell's_pressure_on_insertion_GPa": 2.2, "estimated_change_at_a_relaxed_volume_eV": {"solution_energy": -0.08, "barrier": 0.01}, "at_the_top": {"neighbours": {"C": {"count": 3, "shortest_Å": 2.26, "mean_Å": 2.42}, "N": {"count": 1, "shortest_Å": 2.18, "mean_Å": 2.18}, "Ta": {"count": 7, "shortest_Å": 2.69, "mean_Å": 2.93}}, "charge_e": 1.13, "volume_Å³": 15.2, "moment_μB": 0.0, "atoms_near": "N 1.20 0.78 1.65; C -1.18 0.56 -1.85; C 1.26 -1.97 0.39; C -0.91 -1.09 2.21; Ta 1.46 2.25 0.18; Ta -0.81 -2.56 0.53; Ta 2.79 -0.51 -0.37; N 1.84 -0.22 -2.27; Ta -2.87 0.76 -0.22; Ta 1.23 -1.16 2.51; Ta 0.03 -0.98 -2.95; Ta -1.00 2.73 -1.15; C -1.94 2.45 0.72; C -1.10 -2.74 -1.65; C 2.59 -2.23 0.99"}, "moving_most_across_the_top": "the guest", "at_the_end": {"neighbours": {"C": {"count": 2, "shortest_Å": 2.32, "mean_Å": 2.41}, "N": {"count": 2, "shortest_Å": 2.18, "mean_Å": 2.22}, "Ta": {"count": 9, "shortest_Å": 2.66, "mean_Å": 3.1}}, "charge_e": 1.11, "volume_Å³": 15.4, "moment_μB": 0.0}, "jump_Å": 2.18, "neighbours_left_behind": 7, "other_atoms_that_moved_over_1_Å": ["C 1.6", "C 1.6"], "band": [[0.0, 0.0], [0.1, 0.04], [0.1, 0.77], [0.1, 0.63], [0.0, 0.11], [0.1, 0.62], [0.1, 0.97], [0.1, 0.17], [0.4, 1.18], [1.7, 3.01], [2.2, 2.76]], "band's_warnings": ["neb_end_point"], "other_bands'_tops_eV": ["3.10", "3.10", "3.10", "3.34 (unfinished)", "3.59 (unfinished)"], "moved_with_spin": false, "rise_in_the_cell's_pressure_from_start_to_top_GPa": -0.15}, "notes_on_the_results": {"doubts": ["The host settled by 0.4 eV around this guest, so its cell is no longer quite the one that other guests met."]}}, {"cell": 3, "doubts": ["Some of these results are doubtful; see the notes after them."], "solution_energy_eV": {"r²SCAN": -0.02, "PBEsol": -0.71, "RPBE": 0.08}, "barrier_eV": {"r²SCAN": 1.66, "PBEsol": 1.59, "RPBE": 1.57}, "top_over_the_element_eV": {"r²SCAN": 1.64, "PBEsol": 0.88, "RPBE": 1.65}, "end_over_start_eV": {"r²SCAN": -1.49, "PBEsol": -1.0, "RPBE": -1.48}, "log10_of_the_hop's_rate_per_s": {"100 °C": {"r²SCAN": -9.5, "PBEsol": -8.6, "RPBE": -8.3, "spread": 1.2}, "400 °C": {"r²SCAN": 0.7, "PBEsol": 1.2, "RPBE": 1.4, "spread": 0.7}}, "host_settled_by_eV": {"r²SCAN": 0.38}, "in_r²SCAN": {"start's_distance_from_the_void_Å": 0.5, "at_the_start": {"neighbours": {"C": {"count": 2, "shortest_Å": 2.32, "mean_Å": 2.35}, "N": {"count": 5, "shortest_Å": 2.2, "mean_Å": 2.31}, "Ta": {"count": 10, "shortest_Å": 2.68, "mean_Å": 3.1}}, "charge_e": 1.71, "volume_Å³": 11.7, "moment_μB": 0.0, "atoms_near": "N -0.88 -0.35 1.99; N -0.54 0.70 -2.08; C -1.63 -1.39 -0.88; N -1.66 1.61 0.32; N 1.71 -1.07 -1.21; N 1.38 -1.33 1.42; C 1.73 1.53 -0.62; Ta -0.29 2.47 -1.00; Ta -1.13 -2.27 1.20; Ta 2.76 -0.02 0.49; Ta 0.08 -1.41 -2.53; Ta -2.68 0.72 -1.28; Ta 0.88 0.30 2.95; Ta 1.58 -2.85 -0.14; Ta 1.53 2.62 1.32; Ta -2.57 0.75 1.96"}, "host_atoms_displaced_over_1_Å_at_the_start": {"N": 1}, "rise_in_the_cell's_pressure_on_insertion_GPa": 0.35, "estimated_change_at_a_relaxed_volume_eV": {"solution_energy": 0.0, "barrier": 0.0}, "at_the_top": {"neighbours": {"C": {"count": 2, "shortest_Å": 2.29, "mean_Å": 2.33}, "N": {"count": 5, "shortest_Å": 2.14, "mean_Å": 2.31}, "Ta": {"count": 10, "shortest_Å": 2.74, "mean_Å": 3.18}}, "charge_e": 1.82, "volume_Å³": 11.8, "moment_μB": 0.0, "atoms_near": "N -0.70 0.92 -1.80; N 1.68 -0.98 -1.06; N -0.86 -0.28 2.10; C -1.61 -1.41 -0.81; C 1.69 1.59 -0.45; N -1.69 1.71 0.51; N 1.42 -1.28 1.57; Ta -0.32 2.61 -0.77; Ta 2.76 0.05 0.66; Ta -1.17 -2.20 1.43; Ta -2.71 0.80 -1.12; Ta 1.57 -2.74 -0.08; Ta 0.86 0.35 3.04; Ta -2.55 0.81 2.09; Ta 1.53 2.69 1.49; Ta -0.26 -1.99 -2.88; Ta 2.80 0.42 -2.20"}, "moving_most_across_the_top": "Ta, 3.5 Å from the guest", "at_the_end": {"neighbours": {"C": {"count": 1, "shortest_Å": 2.11, "mean_Å": 2.11}, "N": {"count": 3, "shortest_Å": 2.03, "mean_Å": 2.17}, "Ta": {"count": 12, "shortest_Å": 2.89, "mean_Å": 3.3}}, "charge_e": 1.5, "volume_Å³": 14.5, "moment_μB": 0.0}, "jump_Å": 2.24, "neighbours_left_behind": 7, "other_atoms_that_moved_over_1_Å": ["Ta 2.4"], "band": [[0.0, 0.0], [0.2, 1.75], [0.2, 1.42], [0.3, 1.06], [0.4, 0.96], [0.8, 0.83], [1.3, 0.76], [2.0, -0.22], [2.1, -0.33], [2.1, -0.6], [2.2, -1.36]], "other_bands'_tops_eV": ["1.75", "1.78", "2.61 (unfinished)", "4.02 (unfinished)"], "moved_with_spin": false, "rise_in_the_cell's_pressure_from_start_to_top_GPa": -0.25}, "notes_on_the_results": {"doubts": ["The motion across the top is chiefly that of other atoms, so the barrier of the hopping atom's own step may differ.", "The host settled by 0.4 eV around this guest, so its cell is no longer quite the one that other guests met."]}}], "run_times": ["a search for paths on the learned potential PET-MAD-S 1.6 (113 atoms): 6,980 s on 16 vCPUs (Intel Xeon).", "r²SCAN relaxations and elastic bands in our DFT code, for a guest in a void, 13 runs (113 atoms): 949 to 5,033 s each on 16 vCPUs (AMD EPYC, AMD EPYC 9755, Intel Xeon, Intel Xeon 6975P-C, Intel Xeon Platinum 8488C).", "searches for saddles and their ends with a learned potential, and not DFT, 10 runs (113 atoms): 62 to 195 s each on one shared H100.", "searches for lower electronic states, and single points in r²SCAN, PBEsol and RPBE, in our DFT code, 2 runs (113 atoms): 2,785 to 5,338 s each on 16 vCPUs (AMD EPYC, Intel Xeon).", "r²SCAN relaxations and elastic bands in our DFT code, for a guest in a void, 7 runs (113 atoms): 52 to 111 s each on one H100.", "a search for paths on the learned potential PET-MAD-S 1.6, 4 runs (113 atoms): 1,284 to 3,778 s each on 4 vCPUs (AMD EPYC).", "searches for lower electronic states, and single points in r²SCAN, PBEsol and RPBE, in our DFT code, 8 runs (112 to 113 atoms): 42 to 133 s each on one H100.", "r²SCAN relaxation of an element's crystal in our DFT code (1 atoms): 11 s on 8 vCPUs (AMD EPYC).", "PBEsol relaxation of an element's crystal in our DFT code (1 atoms): 8 s on 8 vCPUs (AMD EPYC).", "RPBE relaxation of an element's crystal in our DFT code (1 atoms): 9 s on 8 vCPUs (AMD EPYC).", "searches for lower electronic states, and single points in r²SCAN, PBEsol and RPBE, in our DFT code, 2 runs (112 atoms): 37 to 47 s each on one H200."]}